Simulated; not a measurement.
{"formula": "C24H20N2O10Pb2", "space_group": "P-1", "property": "Bader charges", "method": {"name": "r²SCAN+rVV10, with Bader's analysis of the density", "program": "our DFT code", "known_error": "In our tests on over 100 crystals, our DFT code's and VASP's mean charges of an element differed by 0.01 e in the median, and by about 0.3 e at most, in perchlorates, where our DFT code's match a calculation with all the electrons."}, "notes": ["Sites are numbered by element in the order of the structure's list, and are given only where an element's atoms differ by 0.05 e or more.", "A Bader charge is not an oxidation state: in a salt it's usually smaller, and in an alloy it also counts how the atoms share the space.", "Our own script averages the atoms' charges, and gives any maximum of the density on a bond between two like atoms of a non-metal or metalloid to those atoms.", "The values leave out spin–orbit coupling.", "The remaining notes are on the crystal's structure and ground state.", "The gap in r²SCAN+rVV10 is typically 20 to 30% too narrow, by our tests.", "With spin–orbit coupling a gap in r²SCAN+rVV10 is usually too narrow, so it needn't be nearer the real one than the gap without."], "structure": {"cell": {"a": 7.159, "b": 8.934, "c": 9.684, "alpha": 77.67, "beta": 71.75, "gamma": 85.48}, "sites": [["N", "2i", 0.2191, 0.4541, 0.055], ["H", "2i", 0.0694, 0.1078, 0.0777], ["H", "2i", 0.1942, 0.5114, 0.4304], ["H", "2i", 0.248, 0.8182, 0.0797], ["H", "2i", 0.2654, 0.2161, 0.9425], ["H", "2i", 0.317, 0.7439, 0.9145], ["H", "2i", 0.2919, 0.1206, 0.1152], ["H", "2i", 0.28, 0.8303, 0.3252], ["H", "2i", 0.4453, 0.6833, 0.0441], ["H", "2i", 0.4825, 0.5291, 0.7529], ["H", "2i", 0.5064, 0.8538, 0.2976], ["Pb", "2i", 0.2528, 0.1152, 0.4638], ["C", "2i", 0.0102, 0.4065, 0.7788], ["C", "2i", 0.0603, 0.6731, 0.7614], ["C", "2i", 0.0697, 0.2694, 0.7071], ["C", "2i", 0.1146, 0.327, 0.1209], ["C", "2i", 0.129, 0.5357, 0.7159], ["C", "2i", 0.1553, 0.8209, 0.6735], ["C", "2i", 0.1645, 0.5836, 0.107], ["C", "2i", 0.189, 0.185, 0.0607], ["C", "2i", 0.2994, 0.7161, 0.0334], ["C", "2i", 0.3198, 0.523, 0.6021], ["C", "2i", 0.3284, 0.5047, 0.4608], ["C", "2i", 0.4918, 0.518, 0.6414], ["O", "2i", 0.0338, 0.7566, 0.3701], ["O", "2i", 0.0416, 0.9165, 0.6175], ["O", "2i", 0.225, 0.1949, 0.7116], ["O", "2i", 0.3299, 0.8518, 0.6511], ["O", "2i", 0.3801, 0.9063, 0.3074]], "relaxed_in": "r²SCAN+rVV10", "starting_structure": "a measured one from the Crystallography Open Database"}, "values": {"mean_charges_e": {"N": -1.28, "H": 0.17, "Pb": 1.49, "C": 0.36, "O": -1.25}, "charges_of_unlike_sites_e": {"H1": 0.02, "H2": 0.07, "H3": 0.02, "H4": 0.07, "H5": 0.06, "H6": 0.06, "H7": 0.63, "H8": 0.07, "H9": 0.08, "H10": 0.63, "C1": -0.03, "C2": -0.04, "C3": 1.71, "C4": 0.59, "C5": 0.0, "C6": 1.7, "C7": 0.58, "C8": -0.03, "C9": -0.04, "C10": -0.01, "C11": -0.05, "C12": -0.03}, "mean_basin_volumes_Å3": {"N": 16.0, "H": 5.7, "Pb": 23.9, "C": 8.7, "O": 16.2}}, "ground_state": {"method": "r²SCAN+rVV10", "program": "our DFT code", "energy_above_hull_meV_per_atom": 161, "magnetic_order": "none"}, "notes_on_the_results": {"notes": ["The remaining notes are on the crystal's structure and ground state.", "Its volume ends 5% smaller than in the measured structure from which it began. The calculation leaves out thermal and zero-point expansion."]}, "run_times": {"this_property": ["Our DFT code, r²SCAN+rVV10 single point with Bader charges (58 atoms, 84 k-points): 50 s on 16 vCPUs (AMD EPYC)."]}}